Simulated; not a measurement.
{"formula": "Ti9Se2", "space_group": "Pbam", "property": "magnetic ground state among collinear orders", "method": {"name": "r²SCAN", "program": "dft", "known_error": "On metals with no moment on V to Ni or in an f shell in our tests, it told rightly whether a magnet has a net moment or is an antiferromagnet in 4 of 7, gave moments to 7 of 18 that have no magnetic order, and made weak magnets' moments several times too large."}, "notes": ["The moments are spins alone, and a site's is that within a sphere whose radius is about 0.4 of its atom's shortest bond.", "A label such as Ti1 counts that element's sites, in the structure's order.", "r²SCAN can give a metal moments that are too large, or that the real one lacks, and can choose the wrong order."], "caution": "Some of these results are doubtful; see the notes after them.", "structure": {"cell": {"a": 6.857, "b": 15.548, "c": 3.439}, "sites": [["Ti", "2a", 0, 0, 0], ["Ti", "4g", 0.1092, 0.4203, 0], ["Ti", "4g", 0.2194, 0.2095, 0], ["Ti", "4h", 0.0992, 0.8598, 0.5], ["Ti", "4h", 0.2165, 0.5555, 0.5], ["Se", "4h", 0.0158, 0.302, 0.5]], "relaxed_in": "r²SCAN", "starting_structure": "a calculated one from the Materials Project"}, "values": {"magnetic_order": "antiferromagnetic", "kind_of_order_is_decided_in_this_method": true, "net_moment_μB_per_formula_unit": 0.0, "site_moments_μB": {"Ti1": [0.93, -0.93], "Ti2": [0.69, -0.69], "Ti3": [0.36, -0.36, 0.14, -0.14]}, "list_of_orders": [{"order": "spins opposed in half of the Ti1–Ti5 pairs at 2.70 Å, half of the Ti1–Ti4 pairs at 2.84 Å, all of the Ti1–Ti1 pairs at 3.48 Å and half of the bridged Ti4–Ti5 pairs at 4.76 Å", "energy_meV_per_magnetic_atom": -10.8}, {"order": "spins opposed in none of the Ti1–Ti5 pairs at 2.70 Å, all of the Ti1–Ti4 pairs at 2.84 Å, none of the Ti1–Ti1 pairs at 3.48 Å and none of the bridged Ti4–Ti5 pairs at 4.76 Å", "energy_meV_per_magnetic_atom": -5.1}, {"order": "spins opposed in none of the Ti1–Ti5 pairs at 2.70 Å, all of the Ti1–Ti4 pairs at 2.84 Å, none of the Ti1–Ti1 pairs at 3.48 Å and all of the bridged Ti4–Ti5 pairs at 4.76 Å", "energy_meV_per_magnetic_atom": -3.0}, {"order": "no moments", "energy_meV_per_magnetic_atom": 0}]}, "ground_state": {"method": "r²SCAN", "program": "dft", "energy_above_hull_meV_per_atom": 8}, "notes_on_the_results": {"notes": ["By their coarse meshes of k-points, the list's energies can be several meV off.", "Spins are opposed in all of the Ti2–Ti2 pairs at 2.90 Å and in all of the Ti1–Ti2 pairs at 2.95 Å.", "This is the lowest state found from 16 collinear starts. The list's distances and energies, per magnetic atom, are from rougher runs with fewer k-points, on the structure relaxed from parallel spins. The order that ends lowest has all of Ti2–Ti2 at 2.79 Å and all of Ti1–Ti1 at 3.48 Å opposed. With the two compared states relaxed and with the full k-points, this state lies 23 meV per magnetic atom below the state without moments. The list leaves out further states, from −3.0 up. The atoms that count as magnetic here are 1/3 of the Ti.", "This order ends lower than any in the list, after a relaxation that strains the crystal by up to 1.1% and shifts atoms by up to 0.05 Å."]}}